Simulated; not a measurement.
{"property": "core-level binding energies and their shifts (XPS)", "surface": "α-cristobalite SiO₂(101) with 4.9 single silanols per nm²", "species": "iPrOH (isopropanol), adsorbed whole. No atom of it is within bonding distance of the surface. It donates 1 hydrogen bond and accepts 2 hydrogen bonds.", "structure_from": "r²SCAN+rVV10 in our DFT code relaxed it, after a search with a learned potential. It's the lowest structure found in which the adsorbate stays whole, and its reactions, which may lead lower, weren't searched for. In that functional it lies at -0.92 eV from the clean slab and the free adsorbate.", "series": ["Core levels after adsorption of water and the alcohols, ROH, on α-cristobalite SiO₂(101) with 4.9 single silanols per nm², changing the group R", "Core levels after adsorption of iPrOH on hydroxylated crystalline oxides, changing the oxide", "Core levels after adsorption of iPrOH on hydroxylated SiO₂, changing its form and face", "Core levels after adsorption of iPrOH on the metals, nitrides and oxides that meet in selective deposition, changing the surface", "Core levels after adsorption of iPrOH on α-cristobalite SiO₂(101), changing how the surface is ended"], "slab": "The slab was cut from the bulk crystal, with two sheets of tetrahedra. Its lowest layers are held at the bulk's places, and their cut bonds are capped with H. Its top was annealed with the learned potential PET-MAD-S 1.6, and r²SCAN+rVV10 then chose among several forms. Here its cell has 65 O, 32 Si, 24 H and 3 C in all, on 1.63 nm², which makes 0.61 of the added species per nm².", "definition": "A binding energy is the energy that takes one electron out of that atom's core shell, with the other electrons relaxed and the nuclei held, as in the main line of an X-ray photoelectron spectrum (XPS). It counts from the clean face's vacuum level, with the substrate's own lines held where they are on the clean face, as spectra are aligned in practice. A measured spectrum counts from the sample's Fermi level, and so lies several eV lower, so it's the distances between the lines here, the substrate's included, that compare with one. A shift is this line less the other, so that a positive one is a higher binding energy. Its initial-state part is the change in the depth of the shell's Kohn–Sham level without a hole, and its final-state part is the rest, which is negative where the hole is better screened. Satellites, multiplets and vibrations are left out.", "method": "Plane-wave PAW DFT in VASP 6.6.1, in r²SCAN, HSE06 and PBEsol, all on that one structure, with a cutoff of 450 eV, real-space projectors, Gaussian smearing of 0.05 eV, the Γ point, and the Coulomb kernel cut off across the vacuum. The PAW files are O, Si_GW, H and C. Each energy is the difference of two self-consistent total energies, with and without the hole (ΔSCF). The hole is spherical and has no spin, and the rest of the core is frozen. The runs have no spin. The electron leaves the slab. Our own classical correction turns the thin slab, with a hole in every cell, into a thick solid with one hole. It treats the hole as a charge in a layered dielectric (after Komsa and Pasquarello, Phys. Rev. Lett. 110, 095505, 2013), whose permittivity is the slab's own answer to a field in r²SCAN. With a hole the bands' fillings are held, with few or no empty bands, so VASP's warnings of too few bands and of their order are expected. The energy is minimised until a step gains under 3 meV, or for at most 16 steps (twice, if those still gain over 30), in PBEsol from the ground state's orbitals, and then in each other functional from the last one's. That aims at the state which grows out of the ground state, though where the hole pulls an empty level down, electrons can drift into it. Charges are Bader's, from critic2, and count the hole's own. They're only a rough guide to a shift, since a hole makes its atom's basin swell, and the border between two atoms of one element moves easily. So a species' gain of Bader electrons overstates what the hole draws from the slab, most of all where its atom is bonded to the surface. A bond here is a distance within about 0.4 Å of the sum of two covalent radii.", "scale": "The calculation gives only differences, so each functional is made to match one measured line of each element, which no shift depends on: O 1s at 539.9 eV in H2O gas (as given by Ozaki et al., 2016); C 1s at 290.84 eV in CH4 gas (as given by Wang and Chong, 2025); Si 2p3/2 at 107.1 eV in SiH4 gas (our estimate from the 107.3 eV that Ozaki et al., 2016 give for Si 2p, which we take for the doublet's centre).", "known_errors": "Our lab check was on OH, water and small molecules on oxides, half of them on TiO₂. r²SCAN missed 14 measured shifts between two lines of one element in one sample by 0.30 eV on average, or 11% of their mean size (HSE06 by 0.31 eV and PBEsol by 0.29 eV), and by 1.1 at most, and had the right sign in 14 of the 14 of 0.2 eV or more. It missed 4 distances between lines of unlike elements by 0.34 eV on average, or 0.16% (HSE06 by 0.26 eV and PBEsol by 0.53 eV), and by 0.5 at most. That met our own marks. It had no case like this one, with such a species on this sort of substrate, so these values' errors may be larger. On the molecules by which we chose the PAW files, r²SCAN's shifts differed on average from those of all-electron PySCF, whose whole core relaxes, by 0.03 eV for O (2%; 8 molecules; 0.05 eV in the final-state part alone), 0.05 eV for C (1%; 10 molecules; 0.03 eV in the final-state part alone) and 0.18 eV for Si (7%; 6 molecules; 0.11 eV in the final-state part alone). In tests on a few insulators and semiconductors, a line moved by 0.03 eV on average and 0.16 at most with the holes twice as far apart, at the same coverage (21 holes, in PBEsol); by 0.03 eV on average and 0.10 at most with a thicker slab (9 holes, in PBEsol); by 0.01 eV on average and 0.08 at most with a finer k-mesh (15 holes, in PBEsol); by 0.03 eV on average and 0.13 at most with a cutoff of 600 eV and exact projectors (9 holes, in r²SCAN). Between our thin slabs of one compound, the distance of the substrate's own lines from each other varies by up to about 0.4 eV (0.7 in SrTiO₃). No shift of a surface species from a free molecule was checked against measurements, and such a one also has the error of the face's vacuum level. The lines are for this coverage, and include the field of the species in the other cells. In three PBEsol tests outside metals, a quarter of the coverage moved a line by 0.14 to 0.37 eV, or 14 to 27% of the species' change to the vacuum level. A line also depends on its structure: bonds 0.02 Å shorter moved one molecule's Hf 4f by 0.22 eV.", "substrate": {"about": "Its own lines are of a hole on one atom near the clean slab's middle, which is only 4 Å under its outermost atoms, moved by their initial-state shifts to the mean of that element's atoms there.", "binding_energy_eV": {"Si 2p3/2": {"r²SCAN": 108.64, "HSE06": 108.69, "PBEsol": 108.4}, "O 1s": {"r²SCAN": 537.97, "HSE06": 537.95, "PBEsol": 537.94}}, "electronic_permittivity_in_the_slab's_middle_in_r²SCAN": 2.2, "change_of_the_vacuum_level_from_the_clean_face's_in_r²SCAN_eV": -0.44}, "lines": [{"line": "O 1s", "atom": "O1", "which_is": "O in iPrOH (which has no bond to the surface), bonded to H and C", "atoms_like_it_with_itself": 1, "bond_lengths_ang": {"H": [0.98], "C": [1.45]}, "hydrogen_bonds": ["accepted from O, 1.76 Å from the H", "accepted from O, 1.75 Å from the H", "donated to O, 1.82 Å from the H"], "height_over_the_clean_face's_outermost_heavy_atom_ang": 1.0, "binding_energy_eV": {"r²SCAN": 538.63, "HSE06": 538.62, "PBEsol": 538.68}, "shifts": [{"from": "the substrate's own line", "eV": {"r²SCAN": 0.65, "HSE06": 0.67, "PBEsol": 0.74}, "initial-state_part_in_r²SCAN_eV": 0.52, "final-state_part_in_r²SCAN_eV": 0.13}, {"from": "free iPrOH's O bonded to H and C", "eV": {"r²SCAN": 0.13, "HSE06": 0.13, "PBEsol": 0.12}, "initial-state_part_in_r²SCAN_eV": 1.36, "final-state_part_in_r²SCAN_eV": -1.23}], "in_r²SCAN": {"bader_charge_without_and_with_the_hole_e": [-1.23, -0.76], "species'_gain_of_bader_electrons_with_the_hole": 0.13, "correction_for_the_hole's_images_already_included_eV": 2.22}}, {"line": "C 1s", "atom": "C2", "which_is": "C in iPrOH (which has no bond to the surface), bonded to H, O and 2 C", "atoms_like_it_with_itself": 1, "bond_lengths_ang": {"H": [1.1], "O": [1.45], "C": [1.51, 1.52]}, "height_over_the_clean_face's_outermost_heavy_atom_ang": 2.4, "binding_energy_eV": {"r²SCAN": 292.51, "HSE06": 292.57, "PBEsol": 292.53}, "shifts": [{"from": "free iPrOH's C bonded to H, O and 2 C", "eV": {"r²SCAN": 0.26, "HSE06": 0.27, "PBEsol": 0.23}, "initial-state_part_in_r²SCAN_eV": 0.96, "final-state_part_in_r²SCAN_eV": -0.7}], "in_r²SCAN": {"bader_charge_without_and_with_the_hole_e": [0.47, -0.58], "species'_gain_of_bader_electrons_with_the_hole": 0.07, "correction_for_the_hole's_images_already_included_eV": 2.32}}, {"line": "C 1s", "atom": "C3", "which_is": "C in iPrOH (which has no bond to the surface), bonded to 3 H and C", "atoms_like_it_with_itself": 2, "bond_lengths_ang": {"H": [1.09, 1.09, 1.09], "C": [1.52]}, "height_over_the_clean_face's_outermost_heavy_atom_ang": 2.4, "binding_energy_eV": {"r²SCAN": 290.71, "HSE06": 290.73, "PBEsol": 290.7}, "shifts": [{"from": "free iPrOH's C bonded to 3 H and C (the mean of 2 such atoms, at 290.64 eV in r²SCAN, which lie from 290.56 to 290.73)", "eV": {"r²SCAN": 0.07, "HSE06": 0.07, "PBEsol": 0.02}, "initial-state_part_in_r²SCAN_eV": 0.71, "final-state_part_in_r²SCAN_eV": -0.64}], "in_r²SCAN": {"bader_charge_without_and_with_the_hole_e": [0.09, -1.11], "species'_gain_of_bader_electrons_with_the_hole": 0.05, "range_of_the_like_atoms'_initial-state_shifts_from_this_one_eV": [0.0, 0.06], "correction_for_the_hole's_images_already_included_eV": 2.33}}], "agreement_of_the_functionals": {"shifts_whose_sign_they_agree_on": 3, "shifts_whose_sign_they_disagree_on": 0, "other_shifts_within_0.1_eV_of_zero_in_one_or_more": 1, "their_mean_span": "0.05 eV, or 17% of the shifts' mean size"}, "clean_face's_top_atoms'_binding_energies_in_r²SCAN_eV": ["O bonded to H and Si, 0.3 Å deep: 538.52", "O bonded to 2 Si, 1.3 Å deep: 538.13", "O bonded to 2 Si, 1.9 Å deep: 538.04", "O bonded to 2 Si, 2.9 Å deep: 537.98"], "structure": {"about": "In Å, with z along the outward normal. The atoms with lines are numbered, and the rest of the species and the slab's nearest atoms follow.", "cell_ang": [[12.857, 0.0, 0.0], [-2.052, 12.692, 0.0], [0.0, 0.0, 23.0]], "atoms": ["O1 0.00 0.00 0.00", "C2 -0.16 -0.42 1.38", "C3 -1.00 -1.68 1.42", "C -0.79 0.74 2.11", "H -1.99 -1.49 1.01", "H -0.53 -2.48 0.84", "H -1.11 -2.03 2.45", "H 0.84 -0.62 1.78", "H -0.17 1.64 2.02", "H -1.78 0.96 1.70", "H -0.90 0.50 3.17", "H 0.48 -0.70 -0.48", "H 1.06 1.30 -0.49", "H -1.32 0.92 -0.72", "O 1.75 -1.77 -1.24", "H 2.64 -1.56 -0.93", "O 1.73 1.94 -0.79", "O -1.93 1.43 -1.28", "O -1.25 -0.58 -2.86", "Si 1.62 -2.37 -2.76", "O 0.09 -2.76 -3.02", "Si -2.10 0.80 -2.76"]}, "run_times": ["the ground state of a slab in VASP, in PBEsol and then r²SCAN and then HSE06, with its answer to a field (124 atoms): 1,126 s on 16 vCPUs (AMD EPYC).", "a core hole of a slab in VASP, in PBEsol and then r²SCAN and then HSE06, 3 runs (124 atoms): 478 to 912 s each on 16 vCPUs (AMD EPYC, Intel Xeon)."]}